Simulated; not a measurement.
{"formula": "Ba2S3", "space_group": "I4_1md", "property": "refractive index and optical absorption", "method": {"name": "r²SCAN+rVV10 by independent particles, moved to HSE06's gap, without excitons, local fields, phonons or spin–orbit coupling", "program": "dft", "known_error": "In our tests on 54 crystals with direct gaps over 1.2 eV, it missed the refractive index measured below the gap by 3% on average, while Abbe numbers were about a quarter too high, and absorption near the edge was often only half the measured."}, "notes": ["The onsets share the error of HSE06's gap. In our tests on 150 semiconductors to which it gave 1 to 4 eV, HSE06 missed the measured gap by 0.3 eV on average, and was up to about 1 eV too narrow in ionic ones.", "Coordinates of k are in the reciprocal axes of the conventional cell.", "The remaining notes are on the crystal's structure and ground state.", "The gap in r²SCAN+rVV10 is typically 20 to 30% too narrow, by our tests."], "structure": {"cell": {"a": 5.949, "c": 16.091}, "sites": [["Ba", "4a", 0, 0, 0], ["Ba", "4a", 0, 0, 0.4003], ["S", "4a", 0, 0, 0.1978], ["S", "8b", 0, 0.3226, 0.8376]], "relaxed_in": "r²SCAN+rVV10", "starting_structure": "a calculated one from the Materials Project"}, "values": {"refractive_index_at_long_wavelengths": 2.2, "electronic_permittivity": 4.86, "refractive_index_at_589_nm": 2.3, "refractive_index_at_589_nm_by_polarisation": {"across c": 2.33, "along c": 2.24}, "birefringence_at_long_wavelengths": 0.082, "birefringence_at_589_nm": 0.091, "abbe_number": null, "onset_of_direct_absorption_at_1_per_μm_eV": 2.6, "onset_above_band_gap_eV": 0.03, "onset_of_direct_absorption_at_10_per_μm_eV": 4.66, "direct_absorption_at_589_nm_per_μm": 0, "efficiency_of_an_ideal_solar_cell_0.5_μm_thick_by_direct_absorption_percent": 8.6}, "ground_state": {"method": "r²SCAN+rVV10", "program": "dft", "energy_above_hull_meV_per_atom": 40, "magnetic_order": "none"}, "notes_on_the_results": {"notes": ["Every transition is moved up by 0.78 eV, which makes the least direct gap 2.58 eV, as in HSE06. That is also its band gap.", "The transition across r²SCAN+rVV10's least direct gap, at a point near k = (0.5, 0, 0), is weak: its Kane energy 2|p|²/m is 0.12 eV, as a mean over polarisations (0.18 across c and 0.00 along c). The first transition at that point whose mean Kane energy is 1 eV or more lies 3.01 eV higher.", "Some polarisation reaches 1 per μm at 2.59 eV, and at 2.85 eV all of them do, a spread of 0.26 eV. By axis, it is first reached at 2.59 eV across c and 2.85 eV along c.", "Up to 10 eV, the mean ε₂, smoothed, has peaks of 0.84 at 4.0 eV, 6.4 at 5.7 eV, 9.7 at 6.6 eV and 7.5 at 7.7 eV.", "The mean index rises by 0.1129 from 656 to 486 nm, for an Abbe number of 11.6, which doesn't count, since the crystal absorbs at or near those wavelengths.", "Sunlight (AM1.5G) offers 5.3 mA/cm² above the band gap of 2.57 eV, of which a film 500 nm thick on a mirror, with no reflection at its front, absorbs 4.1. With only the radiative loss of a perfect absorber with that gap, a film's efficiency would be 8.6%."]}, "run_times": {"this_property": ["HSE06 single point with band energies (10 atoms, 32 k-points, bands at 3 k-points): 54 s on 16 vCPUs (AMD EPYC).", "r²SCAN+rVV10 single point with independent-particle optics, 2 runs (10 atoms, 75 k-points): 50 s (1 k-point for the optics, 39 empty bands) and 7.0 min (71 empty bands) on 4 vCPUs (Intel Xeon).", "Together these used 46 vCPU-minutes."]}}